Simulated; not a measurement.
{"formula": "TlGa3I4", "space_group": "Cmmm", "property": "electric field gradients and quadrupole couplings", "method": {"name": "r²SCAN+rVV10", "program": "dft", "known_error": "In our tests on 74 crystals, 83 quadrupole couplings of various elements lay typically 10% from the measured ones, and within 25% four times in five, though small ones can be far off."}, "notes": ["The gradients are for atoms at rest. Vzz is the tensor's principal value of largest size. A coupling is the size of eQVzz/h, for the isotope's tabulated quadrupole moment Q (Stone, IAEA, INDC(NDS)-0833, 2021). A site's number counts its element's sites in the structure's order.", "Spin–orbit coupling is left out, which can move the gradients at and beside Tl and I. In our tests it moved some heavy elements' by next to nothing, and Bi's in Bi₂Se₃ by over half.", "We haven't compared a gradient at Tl with measurement, so the known error doesn't cover it.", "The remaining notes are on the crystal's structure and ground state.", "Without spin–orbit coupling, the gap in r²SCAN+rVV10 of a halide of Tl or Pb is typically about 10% too narrow.", "With spin–orbit coupling a gap in r²SCAN+rVV10 is usually too narrow, so it needn't be nearer the real one than the gap without."], "caution": "Some of these results are doubtful; see the notes after them.", "values": {"sites": {"Tl": {"Vzz_1e21_V_per_m2": 1.21, "asymmetry": 0.9}, "Ga1": {"Vzz_1e21_V_per_m2": -0.197, "asymmetry": 0.48, "isotope": "69Ga", "quadrupole_coupling_size_MHz": 0.814, "highest_NQR_line_MHz": 0.422}, "Ga2": {"Vzz_1e21_V_per_m2": -0.27, "asymmetry": 0.82, "isotope": "69Ga", "quadrupole_coupling_size_MHz": 1.13, "highest_NQR_line_MHz": 0.626}, "I1": {"Vzz_1e21_V_per_m2": 2.41, "asymmetry": 0.09, "Vzz_axis": "along b (towards a neighbouring Ga)", "isotope": "127I", "quadrupole_coupling_size_MHz": 40.1, "highest_NQR_line_MHz": 12.0}, "I2": {"Vzz_1e21_V_per_m2": -2.42, "asymmetry": 0.24, "Vzz_axis": "along b (along its bonds to Ga and Tl)", "isotope": "127I", "quadrupole_coupling_size_MHz": 40.2, "highest_NQR_line_MHz": 11.9}}}, "structure": {"cell": {"a": 9.4, "b": 13.246, "c": 4.665}, "sites": [["Tl", "2a", 0, 0, 0], ["Ga", "2b", 0.5, 0, 0], ["Ga", "4f", 0.25, 0.25, 0.5], ["I", "4h", 0.264, 0, 0.5], ["I", "4i", 0, 0.2568, 0]], "relaxed_in": "r²SCAN+rVV10", "starting_structure": "a calculated one from the Alexandria database"}, "ground_state": {"method": "r²SCAN+rVV10", "program": "dft", "energy_above_hull_meV_per_atom": 126, "magnetic_order": "none"}, "notes_on_the_results": {"notes": ["By Löwdin's projections, I1's p orbital along the axis of Vzz holds 1.71 electrons, and the two across it 1.71 each on average; I2's p orbital along the axis of Vzz holds 1.71 electrons, and the two across it 1.71 each on average. These counts move charge from anions to cations, so they compare only between sites with like neighbours, and to about 0.03 electron. In our tests an imbalance of under 0.2 electron followed the gradient poorly.", "Where the asymmetry is near 1, Vzz's sign and axis say little."]}, "run_times": {"this_property": ["r²SCAN+rVV10 single point with electric field gradients (8 atoms, 120 k-points): 43 s on 4 vCPUs (Intel Xeon).", "r²SCAN+rVV10 single point (8 atoms, 120 k-points): 41 s on 4 vCPUs (Intel Xeon).", "Together these used 5.6 vCPU-minutes."]}}